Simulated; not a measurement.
{"formula": "CuGaO2", "space_group": "Pna2_1", "property": "refractive index and optical absorption", "method": {"name": "r²SCAN by independent particles, moved to HSE06's gap, without excitons, local fields, phonons or spin–orbit coupling", "program": "dft", "known_error": "In our tests on 54 crystals with direct gaps over 1.2 eV, it missed the refractive index measured below the gap by 3% on average, while Abbe numbers were about a quarter too high, and absorption near the edge was often only half the measured."}, "notes": ["The onsets share the error of HSE06's gap. In our tests on 80 compounds of Cu or Ag, HSE06 missed the measured gap by 0.35 eV on average, and was usually too narrow.", "The remaining notes are on the crystal's structure and ground state.", "r²SCAN binds monovalent Cu in oxides too weakly against divalent Cu and the metal, by about 0.1 eV for each Cu atom in our test against measurement. So it makes Cu₂O unstable against CuO and Cu, though the real one is stable.", "r²SCAN puts Cu's and Ag's filled d levels too high, so such a compound's gap is typically 0.8 to 1.5 eV too narrow, and can close."], "caution": "Some of these results are doubtful; see the notes after them.", "values": {"refractive_index_at_long_wavelengths": 2.17, "electronic_permittivity": 4.71, "refractive_index_at_589_nm": 2.46, "refractive_index_at_589_nm_by_polarisation": {"along a": 2.49, "along b": 2.24, "along c": 2.64}, "birefringence_at_long_wavelengths": 0.088, "birefringence_at_589_nm": 0.393, "abbe_number": null, "onset_of_direct_absorption_at_1_per_μm_eV": 1.82, "onset_above_band_gap_eV": 0.26, "onset_of_direct_absorption_at_10_per_μm_eV": 2.32, "direct_absorption_at_589_nm_per_μm": 5.1, "efficiency_of_an_ideal_solar_cell_0.5_μm_thick_by_direct_absorption_percent": 22.2}, "structure": {"cell": {"a": 5.501, "b": 6.617, "c": 5.239}, "sites": [["Cu", "4a", 0.0133, 0.1206, 0], ["Ga", "4a", 0.0801, 0.623, -0.0388], ["O", "4a", 0.0585, 0.6029, 0.6082], ["O", "4a", 0.0998, 0.1545, 0.566]], "relaxed_in": "r²SCAN", "starting_structure": "a calculated one from the Materials Project"}, "measured": ["The measured optical gap is 1.47 eV, at an unstated temperature, by diffuse reflectance, on a powder, taken here to be of the form with space group Pna2_1 (quoted by Omata et al., Science and Technology of Advanced Materials, 2015).", "A measured optical gap includes the effect of vibrations, which usually narrow it, by as much as 1 eV in the widest gaps. The exciton's binding lowers it too, and only some calculations include that. It can lie above a calculated one where the gap is indirect or forbidden, or where it is read from a Tauc plot, which depends on the kind of transition that is assumed."], "ground_state": {"method": "r²SCAN", "program": "dft", "energy_above_hull_meV_per_atom": 174, "magnetic_order": "none"}, "notes_on_the_results": {"notes": ["Every transition is moved up by 1.09 eV, which makes the least direct gap 1.75 eV, as in HSE06. The band gap in HSE06 is 1.56 eV, and without phonons nothing is absorbed between the two.", "The transition across r²SCAN's least direct gap, at Γ, is weak: its Kane energy 2|p|²/m is 0.03 eV, as a mean over polarisations (0.08 along a, 0.00 along b and 0.00 along c). That is summed over the 2 transitions within about 0.03 eV of the lowest. No transition at that point up to 3.0 eV higher has a mean Kane energy of 1 eV.", "Some polarisation reaches 1 per μm at 1.78 eV, and at 1.95 eV all of them do, a spread of 0.17 eV. By axis, it is first reached at 1.78 eV along a, 1.81 eV along b and 1.95 eV along c.", "Up to 9 eV, the mean ε₂, smoothed, has a peak of 2.6 at 2.9 eV.", "Light of 589 nm lies above the direct gap, so the index there is the real part of a complex one, which we haven't tested and which can change fast with the wavelength. The mean index doesn't rise from 656 nm to 486, where it is 2.48 and 2.35, so it has no Abbe number.", "Sunlight (AM1.5G) offers 27.0 mA/cm² above the band gap of 1.56 eV, of which a film 500 nm thick on a mirror, with no reflection at its front, absorbs 19.3. With only the radiative loss of a perfect absorber with that gap, a film's efficiency would be 22.2%. That is as uncertain as the absorption near the edge.", "The shift exceeds the gap that it corrects, so the strength of the absorption near the edge is uncertain.", "The remaining notes are on the crystal's structure and ground state.", "The crystal lies 174 meV per atom above another structure of this formula, one from the Materials Project in space group R-3m."]}, "run_times": {"this_property": ["HSE06 single point (16 atoms, 72 k-points): 1.7 min on 16 vCPUs (AMD EPYC).", "r²SCAN single point with independent-particle optics, 2 runs (16 atoms, 160 k-points): 31 s (1 k-point for the optics, 21 empty bands) and 18 min (44 empty bands) on 4 vCPUs.", "Together these used 1.7 vCPU-hours."]}}